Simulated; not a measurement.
{"material": "Pnma TiSi(210) on Pbam Ti₉Se₂(010)", "family": "joints between two conductors", "design": {"substrate": "Ti9Se2", "film": "TiSi", "fit": 1}, "method": "One abrupt interface between two stoichiometric slabs in vacuum, at 0 K, with the film strained to the substrate. Indices are on the axes of each space group's standard setting. Each crystal was relaxed beforehand in r²SCAN+rVV10 in VASP. The learned potential PET-MAD ranked its faces and endings, and with D3 chose the arrangement, and but for magnetic metals and some other magnets set the film's thinning and inner displacements and each slab's far face, which DFT holds as they are. r²SCAN+rVV10 in our DFT code (PAW, 480 eV, dipole correction) relaxed up to 6 Å on each side of the interface, and the same atoms of each slab alone, for up to three pairs of endings. The values are those of the pair with the highest work of separation less the cost of its two cuts, which is the potential's less what the bare slabs gain in DFT.", "check_against_measurements": {"summary": "The works were compared with published values for 30 pairs. The 6 pairs of solid elements, whose values rest on estimated surface energies, were 0.27 J/m² off (root mean square), but the 24 of a metal on a carbide, nitride or boride, mostly measured as liquid drops and then raised by 28% (the median by which the solid metals' calculated surface energies exceed their liquids' measured surface tensions), were 1.3 J/m² too high on average, and their differences hardly beat predicting none (1.15 against 1.26 J/m²). The work functions of 41 faces, nearly all of elements, were 0.31 eV off, and 0.11 eV too low on average. Works between other compounds, and the distance, are unchecked. About a fifth of the library was added after this comparison: most of its magnets, ordered alloys and semimetals, every crystal of over 24 atoms, and those with Pr, Nd or a noble gas.", "properties": {"work of separation": {"bar": "missed, with an error in a change of 1.18 J/m², against a bar of 0.45 and 1.44 for predicting no change", "least_change_taken_as_resolved": "1.45 J/m²"}, "contact potential": {"bar": "missed, with an error in a change of 0.41 eV, against a bar of 0.30 and 0.82 for predicting no change", "least_change_taken_as_resolved": "0.45 eV"}}}, "warnings": ["Nothing tests how far the two crystals would react in time, or whether this interface could be grown. Other faces, endings or oxygen contents can give very different values."], "substrate": {"formula": "Ti9Se2", "space_group": "Pbam", "lattice_lengths_A": [6.796, 15.381, 3.469], "face": "(010)", "cells_in_the_ending": 1, "outer_planes_before_relaxing": "TiSe, Ti at 1.1 Å, Ti at 2.0 Å, Ti at 2.4 Å", "on_the_relaxed_bare_face": "each element's outermost atom lies at a depth of 0.0 Å for Se and 0.3 Å for Ti", "bare_work_function_eV": 4.04}, "film": {"formula": "TiSi", "space_group": "Pnma", "lattice_lengths_A": [6.5, 3.627, 4.988], "face": "(210)", "cells_in_the_ending": 1, "outer_planes_before_relaxing": "Ti₂Si₂, Ti₂Si₂ at 0.7 Å, Ti₂Si₂ at 2.5 Å", "on_the_relaxed_bare_face": "each element's outermost atom lies at a depth of 0.0 Å for Si and 0.4 Å for Ti", "note": "The lattice lengths are the unstrained crystal's, and the bare levels the strained film's.", "bare_work_function_eV": 4.45}, "fit": "2 cells of TiSi(210) on 4 of Ti₉Se₂(010), with [1-20] along [102], in 94.3 Å² and 168 atoms; the film is strained by +0.1% and −3.0% in the plane and +0.8% along its normal", "values": {"work_of_separation_J_per_m2": 2.26, "shortest_distance_across_A": 2.52, "contact_potential_eV": 0.41}, "standard_errors": {}, "definitions": {"work_of_separation_J_per_m2": "The energy to part the interface into two relaxed slabs, with the film still strained.", "shortest_distance_across_A": "The shortest distance between an atom of the substrate and one of the film.", "contact_potential_eV": "The film's work function less the substrate's, on the bare faces that join."}, "search": ["the learned potential PET-MAD, with D3's dispersion, relaxed 32 placings, and has a work of separation of 2.70 J/m² for this one", "Ti₉Se₂ ends, before relaxing and in one cell of its face, in TiSe, Ti at 1.1 Å, Ti at 2.0 Å, Ti at 2.4 Å", "TiSi ends, before relaxing and in one cell of its face, in Ti₂Si₂, Ti₂Si₂ at 0.7 Å, Ti₂Si₂ at 2.5 Å"], "other_endings": [], "bonding": "shortest distance across 2.52 Å (Si–Ti, the film's atom first); contacts within 1.17 times their covalent radii and 0.7 Å of both atoms' shortest: Si–Ti 12.7 per nm² at 2.52–3.15 Å, Ti–Se 5.3 per nm² at 2.53–3.04 Å, Ti–Ti 9.5 per nm² at 2.73–3.25 Å", "structure": {"cell_A": [[6.938, 6.796, 0.0], [-6.938, 6.796, 0.0], [0.0, 0.0, 40.32]], "symbols": "Ti Se Ti Ti Ti Ti Ti Ti Ti Se Ti Ti Se Ti Ti Ti Ti Ti Ti Ti Se Ti Ti Se Ti Ti Ti Ti Ti Ti Ti Se Ti Ti Se Ti Ti Ti Ti Ti Ti Ti Se Ti Ti Se Ti Ti Ti Ti Ti Ti Ti Se Ti Ti Se Ti Ti Ti Ti Ti Ti Ti Se Ti Ti Se Ti Ti Ti Ti Ti Ti Ti Se Ti Ti Se Ti Ti Ti Ti Ti Ti Ti Se Ti Si Si Ti Ti Ti Ti Si Si Si Si Ti Ti Ti Ti Si Si Si Si Ti Ti Ti Ti Si Si Si Si Ti Ti Ti Ti Si Si Si Si Ti Ti Ti Ti Si Si Si Si Ti Ti Ti Ti Si Si Si Si Ti Ti Ti Ti Si Si Si Si Ti Ti Ti Ti Si Si Si Si Ti Ti Ti Ti Si Si Si Si Ti Ti Ti Ti Si Si", "substrate_atoms": 88, "positions_from_the_learned_potential_A": [[-3.47, 8.74, 7.27], [5.2, 6.76, 7.08], [-1.73, 10.9, 7.95], [3.47, 6.1, 8.89], [-1.73, 8.34, 9.3], [3.47, 3.45, 9.96], [5.2, 5.3, 10.93], [-3.47, 7.52, 11.29], [-1.73, 9.54, 12.19], [-1.73, 6.92, 13.07], [3.47, 4.89, 13.27], [-3.47, 8.29, 14.52], [-1.73, 10.32, 14.71], [5.2, 6.14, 15.59], [3.47, 4.09, 16.45], [-1.7, 8.68, 16.83], [-3.42, 6.91, 18.03], [-1.81, 11.81, 18.38], [-3.49, 9.44, 18.83], [-1.51, 7.7, 20.44], [-1.75, 10.26, 20.44], [3.39, 5.28, 20.77], [-0.01, 1.94, 7.27], [1.73, 6.76, 7.08], [1.73, 4.1, 7.95], [-0.0, 6.1, 8.89], [-5.2, 8.34, 9.3], [0.0, 3.45, 9.96], [1.73, 5.3, 10.93], [0.0, 0.72, 11.29], [1.73, 2.74, 12.19], [-5.2, 6.92, 13.07], [-0.0, 4.89, 13.27], [-0.0, 1.49, 14.52], [1.73, 3.52, 14.71], [1.73, 6.14, 15.59], [-0.0, 4.12, 16.45], [1.74, 1.85, 16.81], [-0.03, 0.1, 18.0], [1.78, 4.96, 18.32], [-0.02, 2.71, 18.75], [-5.35, 7.6, 20.19], [1.69, 3.4, 20.49], [0.06, 5.38, 20.48], [-0.01, 8.74, 7.27], [-5.21, 6.76, 7.08], [1.73, 10.9, 7.95], [-0.0, 12.9, 8.89], [1.73, 8.34, 9.3], [0.0, 10.25, 9.96], [-5.2, 5.3, 10.93], [0.0, 7.52, 11.29], [1.73, 9.54, 12.19], [1.73, 6.92, 13.07], [-0.0, 11.69, 13.27], [-0.0, 8.29, 14.52], [1.73, 10.32, 14.71], [-5.2, 6.14, 15.59], [0.0, 10.93, 16.48], [1.73, 8.69, 16.81], [0.04, 6.95, 18.06], [1.79, 11.83, 18.42], [0.1, 9.58, 18.87], [1.76, 7.66, 20.33], [1.87, 10.33, 20.68], [-0.04, 12.2, 20.65], [3.46, 8.74, 7.27], [-1.74, 6.76, 7.08], [-1.73, 4.1, 7.95], [-3.47, 6.1, 8.89], [5.2, 8.34, 9.3], [-3.47, 3.45, 9.96], [-1.73, 5.3, 10.93], [3.47, 7.52, 11.29], [-1.73, 2.74, 12.19], [5.2, 6.92, 13.07], [-3.47, 4.89, 13.27], [3.47, 8.29, 14.52], [-1.73, 3.52, 14.71], [-1.73, 6.14, 15.59], [-3.47, 4.14, 16.45], [-1.76, 1.86, 16.81], [3.41, 6.94, 17.99], [-1.72, 4.99, 18.35], [3.45, 9.54, 18.79], [5.13, 7.53, 20.14], [-1.72, 3.37, 20.48], [-3.29, 5.55, 20.69], [2.76, 4.41, 33.24], [-0.01, 0.33, 33.24], [5.22, 5.31, 32.81], [0.89, 2.76, 32.8], [0.57, 5.78, 32.33], [4.86, 8.37, 32.34], [3.01, 6.6, 32.46], [-1.26, 3.98, 32.48], [4.61, 6.31, 30.63], [1.94, 2.14, 30.63], [0.12, 0.36, 30.55], [2.78, 4.55, 30.54], [2.42, 7.62, 30.0], [-0.19, 3.38, 30.01], [4.84, 8.5, 29.83], [0.68, 5.76, 29.83], [-0.41, 1.33, 28.22], [3.8, 4.02, 28.22], [2.01, 2.2, 28.08], [4.66, 6.41, 28.08], [-2.6, 2.67, 27.55], [1.7, 5.25, 27.56], [-0.17, 3.52, 27.44], [2.56, 7.63, 27.42], [1.51, 3.14, 25.76], [5.67, 5.9, 25.81], [3.92, 4.03, 25.66], [-0.38, 1.48, 25.6], [-0.73, 4.51, 25.21], [3.56, 7.12, 25.07], [1.71, 5.35, 25.03], [-2.52, 2.7, 25.02], [3.38, 5.11, 23.34], [0.72, 0.87, 23.02], [5.72, 6.02, 23.28], [1.61, 3.28, 23.12], [1.2, 6.42, 22.85], [-1.43, 2.16, 22.81], [3.59, 7.33, 22.31], [-0.51, 4.57, 22.78], [-0.71, 7.81, 33.24], [-3.48, 3.72, 33.24], [1.75, 8.7, 32.81], [-2.58, 6.16, 32.8], [-2.9, 9.18, 32.33], [1.39, 11.77, 32.34], [-0.46, 10.0, 32.46], [-4.73, 7.38, 32.48], [1.14, 9.71, 30.63], [-1.53, 5.54, 30.63], [-3.35, 3.76, 30.55], [-0.69, 7.95, 30.54], [-1.05, 11.02, 30.0], [-3.66, 6.78, 30.01], [1.37, 11.9, 29.83], [-2.78, 9.16, 29.83], [-3.88, 4.73, 28.22], [0.33, 7.42, 28.22], [-1.46, 5.6, 28.08], [1.19, 9.81, 28.08], [-6.07, 6.07, 27.55], [-1.77, 8.65, 27.56], [-3.67, 6.94, 27.41], [-0.92, 11.05, 27.47], [-1.97, 6.59, 25.81], [2.21, 9.29, 25.8], [0.46, 7.46, 25.62], [-3.86, 4.88, 25.65], [-4.16, 7.9, 25.0], [0.11, 10.51, 25.25], [-1.71, 8.75, 25.0], [-6.0, 6.14, 24.98], [-0.13, 8.44, 23.01], [-2.81, 4.31, 23.31], [2.29, 9.32, 23.27], [-1.88, 6.66, 23.29], [-2.32, 9.81, 22.85], [-4.94, 5.46, 22.84], [0.05, 10.74, 22.83], [-3.83, 7.79, 22.26]], "relaxed_positions_A": [[-3.47, 8.74, 7.27], [5.2, 6.76, 7.08], [-1.73, 10.9, 7.95], [3.47, 6.1, 8.89], [-1.73, 8.34, 9.3], [3.47, 3.45, 9.96], [5.2, 5.3, 10.93], [-3.47, 7.52, 11.29], [-1.73, 9.54, 12.19], [-1.73, 6.92, 13.07], [3.47, 4.89, 13.27], [-3.47, 8.29, 14.52], [-1.73, 10.32, 14.71], [5.2, 6.14, 15.59], [3.47, 4.12, 16.48], [-1.73, 8.65, 16.85], [-3.47, 6.98, 18.06], [-1.76, 11.88, 18.36], [-3.49, 9.51, 18.81], [-1.57, 7.73, 20.5], [-1.78, 10.3, 20.46], [3.41, 5.37, 20.79], [-0.01, 1.94, 7.27], [1.73, 6.76, 7.08], [1.73, 4.1, 7.95], [-0.0, 6.1, 8.89], [-5.2, 8.34, 9.3], [0.0, 3.45, 9.96], [1.73, 5.3, 10.93], [0.0, 0.72, 11.29], [1.73, 2.74, 12.19], [-5.2, 6.92, 13.07], [0.0, 4.89, 13.27], [0.0, 1.49, 14.52], [1.73, 3.52, 14.71], [1.73, 6.14, 15.59], [-0.01, 4.16, 16.48], [1.74, 1.85, 16.83], [0.02, 0.18, 18.03], [1.76, 5.06, 18.29], [0.0, 2.75, 18.77], [-5.33, 7.64, 20.29], [1.7, 3.49, 20.5], [0.06, 5.48, 20.51], [-0.01, 8.74, 7.27], [-5.21, 6.76, 7.08], [1.73, 10.9, 7.95], [-0.0, 12.9, 8.89], [1.73, 8.34, 9.3], [0.0, 10.25, 9.96], [-5.2, 5.3, 10.93], [0.0, 7.52, 11.29], [1.73, 9.54, 12.19], [1.73, 6.92, 13.07], [0.0, 11.69, 13.27], [0.0, 8.29, 14.52], [1.73, 10.32, 14.71], [-5.2, 6.14, 15.59], [0.01, 10.93, 16.52], [1.73, 8.65, 16.85], [0.0, 6.98, 18.04], [1.78, 11.88, 18.39], [0.06, 9.56, 18.89], [1.78, 7.69, 20.35], [1.84, 10.35, 20.65], [-0.03, 12.24, 20.64], [3.46, 8.74, 7.27], [-1.74, 6.76, 7.08], [-1.73, 4.1, 7.95], [-3.47, 6.1, 8.89], [5.2, 8.34, 9.3], [-3.47, 3.45, 9.96], [-1.73, 5.3, 10.93], [3.47, 7.52, 11.29], [-1.73, 2.74, 12.19], [5.2, 6.92, 13.07], [-3.47, 4.89, 13.27], [3.47, 8.29, 14.52], [-1.73, 3.52, 14.71], [-1.73, 6.14, 15.59], [-3.47, 4.16, 16.49], [-1.74, 1.84, 16.84], [3.46, 6.99, 18.02], [-1.74, 5.09, 18.33], [3.46, 9.55, 18.78], [5.13, 7.56, 20.21], [-1.71, 3.41, 20.47], [-3.3, 5.59, 20.72], [2.74, 4.48, 33.33], [-0.02, 0.39, 33.33], [5.2, 5.37, 32.9], [0.87, 2.83, 32.89], [0.56, 5.85, 32.43], [4.84, 8.44, 32.43], [2.99, 6.66, 32.55], [-1.27, 4.05, 32.57], [4.6, 6.38, 30.72], [1.92, 2.21, 30.72], [0.1, 0.43, 30.65], [2.76, 4.62, 30.64], [2.4, 7.69, 30.09], [-0.21, 3.45, 30.1], [4.82, 8.57, 29.92], [0.67, 5.83, 29.92], [-0.43, 1.4, 28.31], [3.78, 4.09, 28.31], [2.0, 2.27, 28.18], [4.64, 6.48, 28.17], [-2.62, 2.74, 27.64], [1.68, 5.32, 27.65], [-0.19, 3.59, 27.52], [2.54, 7.69, 27.5], [1.51, 3.24, 25.84], [5.67, 5.99, 25.87], [3.93, 4.12, 25.72], [-0.38, 1.58, 25.69], [-0.7, 4.61, 25.28], [3.57, 7.22, 25.15], [1.73, 5.45, 25.09], [-2.51, 2.79, 25.09], [3.42, 5.22, 23.39], [0.76, 1.02, 23.16], [5.78, 6.14, 23.29], [1.63, 3.41, 23.18], [1.2, 6.51, 22.89], [-1.42, 2.27, 22.86], [3.61, 7.43, 22.37], [-0.53, 4.67, 22.82], [-0.73, 7.87, 33.33], [-3.49, 3.79, 33.33], [1.73, 8.77, 32.9], [-2.6, 6.23, 32.89], [-2.91, 9.25, 32.43], [1.38, 11.84, 32.43], [-0.47, 10.06, 32.55], [-4.74, 7.45, 32.57], [1.13, 9.78, 30.72], [-1.55, 5.61, 30.72], [-3.37, 3.82, 30.65], [-0.71, 8.02, 30.64], [-1.07, 11.09, 30.09], [-3.68, 6.85, 30.1], [1.35, 11.97, 29.92], [-2.8, 9.23, 29.92], [-3.9, 4.8, 28.31], [0.31, 7.49, 28.31], [-1.47, 5.66, 28.18], [1.17, 9.88, 28.17], [-6.09, 6.14, 27.64], [-1.79, 8.72, 27.65], [-3.69, 7.01, 27.49], [-0.94, 11.12, 27.54], [-1.97, 6.67, 25.9], [2.22, 9.38, 25.89], [0.46, 7.54, 25.71], [-3.87, 4.97, 25.72], [-4.15, 8.0, 25.09], [0.12, 10.6, 25.32], [-1.71, 8.84, 25.08], [-5.99, 6.23, 25.07], [-0.12, 8.54, 23.17], [-2.81, 4.42, 23.39], [2.31, 9.41, 23.35], [-1.89, 6.77, 23.37], [-2.3, 9.91, 22.91], [-4.94, 5.58, 22.91], [0.08, 10.82, 22.86], [-3.84, 7.9, 22.37]], "largest_force_eV_per_A": 0.036}, "run_times": ["structure search with the learned potential PET-MAD and D3 (168 atoms): 439 s on 16 vCPUs (AMD EPYC).", "r²SCAN+rVV10 relaxation of a slab in our DFT code, 3 runs (80 to 168 atoms): 92 to 1,076 s each on 16 vCPUs (Intel Xeon).", "r²SCAN+rVV10 single point of a slab in our DFT code (168 atoms): 196 s on 60 vCPUs (AMD EPYC).", "r²SCAN+rVV10 single point of a slab in our DFT code, 2 runs (80 to 88 atoms): 160 to 265 s each on 16 vCPUs (Intel Xeon)."]}